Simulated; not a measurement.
{"formula": "CrH", "space_group": "P6_3/mmc", "property": "the elastic constants, and the bulk, shear and Young's moduli", "method": {"name": "small strains, starting from the crystal as relaxed in rVV10", "program": "VASP 6.6.1", "run_in": "rVV10", "as_run": ["VASP strained the relaxed crystal, in rVV10."], "in_general": "The cell is strained slightly along each independent direction, its atoms are relaxed, and the elastic constants are read from the stresses, in the ground state's own method and magnetic order. The moduli are Hill's means for a dense polycrystal at 0 K. They say how a perfect crystal gives at first, and nothing of when it yields or breaks. Our DFT code, VASP or ABINIT gives the forces and stresses, and our own scripts fit the constants to them. Outside our DFT code they also relax the atoms, and they correct VASP's stress for its cutoff."}, "notes": ["VASP strained the relaxed crystal, in rVV10."], "structure": {"cell": {"a": 2.688, "c": 4.369}, "sites": [["Cr", "2c", "1/3", "2/3", 0.25], ["H", "2a", 0, 0, 0]], "relaxed_in": "rVV10", "starting_structure": "a calculated one from the Alexandria database"}, "values": {"bulk_modulus_in_GPa": 245, "shear_modulus_in_GPa": 157, "Young's_modulus_in_GPa": 387}, "notes_on_the_results": {"notes": ["Elastic constants in GPa (atoms relaxed under strains of about 2%, x along a and y in the plane of a and b): C₁₁ = 427, C₁₂ = 164, C₁₃ = 141, C₃₃ = 458, C₄₄ = 186.", "A polycrystal, by Hill's mean: bulk modulus 245 GPa, shear modulus 157 GPa, Young's modulus 387 GPa, Poisson's ratio 0.24."]}, "run_times": {"this_calculation": ["The learned potential PET-OMat, finite-difference Hessian to precondition DFT's relaxation, 4 runs (4 atoms): 1 to 7 s each on 4 vCPUs (Intel Xeon), summing to 16 s.", "VASP, rVV10 relaxation in a fixed cell for the elastic constants, 4 runs (4 atoms, 12,393 k-points): from 72 s (1 step) to 12 min (4 steps) on 16 vCPUs (Intel Xeon), summing to 24 min.", "Together these used 6.4 vCPU-hours."]}}